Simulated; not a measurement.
{"formula": "Ca4MgAl2Si3O14", "space_group": "P1", "property": "Bader charges", "method": {"name": "r²SCAN, with Bader's analysis of the density", "program": "our DFT code", "known_error": "In our tests on over 100 crystals, our DFT code's and VASP's mean charges of an element differed by 0.01 e in the median, and by about 0.3 e at most, in perchlorates, where our DFT code's match a calculation with all the electrons."}, "notes": ["Sites are numbered by element in the order of the structure's list, and are given only where an element's atoms differ by 0.05 e or more.", "A Bader charge is not an oxidation state: in a salt it's usually smaller, and in an alloy it also counts how the atoms share the space.", "Our own script averages the atoms' charges, and gives any maximum of the density on a bond between two like atoms of a non-metal or metalloid to those atoms.", "The remaining notes are on the crystal's structure and ground state.", "The gap in r²SCAN is typically 20 to 30% too narrow, by our tests."], "values": {"mean_charges_e": {"Ca": 1.65, "Mg": 1.75, "Al": 2.56, "Si": 3.3, "O": -1.67}, "charges_of_unlike_sites_e": {"O1": -1.62, "O2": -1.64, "O3": -1.67, "O4": -1.67, "O5": -1.69, "O6": -1.7, "O7": -1.71, "O8": -1.7, "O9": -1.69, "O10": -1.69, "O11": -1.66, "O12": -1.66, "O13": -1.64, "O14": -1.64}, "mean_basin_volumes_Å3": {"Ca": 12.4, "Mg": 4.9, "Al": 3.5, "Si": 2.8, "O": 16.6}}, "structure": {"cell": {"a": 5.023, "b": 7.742, "c": 7.777, "alpha": 90.12, "beta": 89.68, "gamma": 89.62}, "sites": [["Ca", "1a", 0, 0, 0], ["Ca", "1a", 0.0238, 0.3421, 0.332], ["Ca", "1a", 0.0233, 0.849, 0.5247], ["Ca", "1a", 0.0347, 0.5292, 0.8442], ["Mg", "1a", 0.5222, 0.1776, 0.6641], ["Al", "1a", 0.5291, 0.6765, 0.1741], ["Al", "1a", 0.5688, 0.8137, 0.8133], ["Si", "1a", 0.4626, 0.0313, 0.3042], ["Si", "1a", 0.4741, 0.3224, 0.0303], ["Si", "1a", 0.585, 0.5349, 0.5222], ["O", "1a", 0.2275, 0.8096, 0.8139], ["O", "1a", 0.266, 0.5389, 0.5169], ["O", "1a", 0.3056, 0.0904, 0.477], ["O", "1a", 0.3316, 0.2924, 0.8483], ["O", "1a", 0.3312, 0.4989, 0.1093], ["O", "1a", 0.3242, 0.8483, 0.2467], ["O", "1a", 0.3469, 0.168, 0.1556], ["O", "1a", 0.7083, 0.6628, 0.6683], ["O", "1a", 0.7283, 0.6058, 0.3442], ["O", "1a", 0.7257, 0.7455, 0.0046], ["O", "1a", 0.7294, 0.3513, 0.5545], ["O", "1a", 0.7383, 0.9995, 0.7567], ["O", "1a", 0.7804, 0.0276, 0.3053], ["O", "1a", 0.792, 0.3239, 0.039]], "relaxed_in": "r²SCAN", "starting_structure": "a calculated one from the Materials Project"}, "ground_state": {"method": "r²SCAN", "program": "our DFT code", "energy_above_hull_meV_per_atom": 35, "magnetic_order": "none"}, "run_times": {"this_property": ["Our DFT code, r²SCAN single point with Bader charges (24 atoms, 128 k-points): 24 s on 16 vCPUs (AMD EPYC)."]}}